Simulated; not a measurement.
{"material": "amorphous SiO₂/largely crystalline HfO₂ with an oxide layer of 75% Ti and 25% Pr", "family": "dipole layers between amorphous silica and largely crystalline hafnia", "design": {"dopant": "Ti", "codopant": "Pr", "share": 25}, "added_cations_1e14_per_cm2": {"Pr": 1.81, "Ti": 5.44}, "method": "Learned potentials made this structure. NEP89 quenched the two films, and PET-MAD relaxed them, and then, with every mass set to 25 u, melted the middle of the stack at 5000 K, held it at 3200 K for 4.5 ps, cooled it to 1400 K in 9 ps and then to 100 K, and relaxed it. r²SCAN in our DFT code at 500 eV (PAW, Γ point, dipole correction) then relaxed it for up to 12 steps, towards 0.12 eV/Å. Atoms tagged 0 stayed where the potentials put them, and those tagged 2 moved as one body. The undoped stacks' and crystalline oxides' values were calculated beforehand in our DFT code, with the same PAW files. A threshold shift is the vacuum step of a blank, which is the same stack with a layer of HfO₂, less this stack's. The learned potential is poor for open 4f shells, so it melted La in place of Pr, and only the DFT relaxation tells the two apart. There Pr is trivalent, with its 4f electrons held in the core, so their levels are left out of the gap.", "check_against_measurements": "This method missed its check: for six elements, differences between mean shifts were 0.32 V off, where 0.25 was allowed and predicting no change gives 0.44. That supports a large change's direction, and not its size. The other quantities are unchecked. No measured shift was compared for Pr. Measured with Ti alone, in other stacks: about +0.25 V for 1 nm of its oxide (Maeng et al., Applied Physics Letters 96, 082905, 2010).", "limits": "There is no silicon channel, gate metal or fixed charge, and the layer was put at the interface by hand. The potentials have no explicit long-range electrostatics. PET-MAD's energies favour large dipoles more than r²SCAN's do, so it probably exaggerates differences between layers. The slab's free faces can set its gap. The melt's height is fixed by an assumed volume for each oxide, which the added thickness mostly repeats.", "note": "This is one small glass. Its step scatters from glass to glass by 0.6 to 1.2 V, depending on the layer, so only the mean of many is a prediction. A state's shares are as our DFT code divides it among the atoms, and another division would give other shares.", "caution": "Some of these results are doubtful; see the notes after them.", "zero_of_the_shifts": "The blank only adds HfO₂ to HfO₂, which should shift nothing, yet its vacuum step lies 0.26 ± 0.05 V from that of the stack with no layer, for an unknown cause. So the zero of these shifts is unsure by about that much, and those from the blank were mostly more negative than the measured ones. This layer's mean shift is negative from the blank and positive from the stack with no layer, so the calculation doesn't show which way it moves a threshold.", "threshold_shift_of_all_cells_V": {"mean": -0.144, "standard_error": 0.068, "cells": 127, "mean_from_the_stack_with_no_layer": 0.122}, "r2SCAN": {"vacuum_step_hafnia_less_silica_eV": -0.322, "slab_gap_eV": 3.07, "highest_filled_state_shares": {"O": 0.94, "Si": 0.0, "Hf": 0.04, "Ti": 0.01, "Pr": 0.01}, "lowest_empty_state_shares": {"O": 0.18, "Si": 0.0, "Hf": 0.01, "Ti": 0.8, "Pr": 0.0}, "threshold_shift_V": -0.562, "largest_force_left_eV_per_angstrom": 0.091, "dopants": {"Pr": {"effective_coordination_number": 4.86, "oxygen_bond_angstrom": 2.409, "share_of_its_oxygens_on_Si": 0.11, "share_of_its_oxygens_on_Hf": 0.67}, "Ti": {"effective_coordination_number": 4.12, "oxygen_bond_angstrom": 1.849, "share_of_its_oxygens_on_Si": 0.19, "share_of_its_oxygens_on_Hf": 0.62}}, "Si_O_Si_bridges": 45, "oxygens_on_one_Si": 6, "O_O_bonds": 0}, "structure_from_the_learned_potentials": {"cell_angstrom": [10.5, 10.5, 29.0], "elements": "O Si O O O O Si O O O Si O O Si O O Si Si Si O O Si O O O Si Si O Si O O O Si O O Si Si O O Si O Si O Si O O O O Si Si O O Si O O Si O O Si O O O O O O O Si O O O Si O O O Hf O O O O O Hf O O Hf O O Hf O O O Hf O O O Hf O O O Hf O Hf O O O O O O O O O O O Hf O O Hf Hf Hf O O Hf O O Hf Hf Hf Hf Hf Hf Hf O O O Hf Hf Hf O O O O O O Hf O O O O Ti Ti O Pr O O Pr O O O O O O Ti Ti Ti Ti O O O", "tags": "01001000101100110111010010110011010010011000100000010010000101110110111111221222111211221221211221211122211212222211212222212122211111112111121211111111111111111111111", "positions_angstrom": [[7.891, 5.193, 6.386], [9.225, 1.746, 10.503], [6.822, 0.282, 8.116], [1.609, 0.13, 8.067], [1.863, 1.316, 10.335], [0.536, 1.276, 5.945], [8.693, 3.921, 7.051], [8.406, 7.182, 8.088], [0.662, 6.778, 14.301], [0.491, 7.145, 7.98], [9.67, 4.475, 9.993], [7.762, 1.636, 9.906], [2.058, 3.404, 5.437], [9.74, 7.282, 9.026], [9.596, 6.093, 10.17], [6.981, 8.78, 9.952], [4.563, 2.6, 8.325], [1.592, 5.618, 13.707], [1.98, 4.627, 10.936], [7.848, 4.368, 13.881], [5.439, 8.671, 7.82], [9.753, 9.343, 11.476], [3.94, 5.146, 5.298], [1.858, 6.798, 5.707], [2.935, 5.122, 9.762], [4.308, 0.776, 5.996], [5.498, 6.074, 10.975], [3.157, 5.705, 14.196], [6.03, 9.64, 8.97], [7.02, 7.79, 5.914], [6.554, 7.0, 11.773], [3.861, 0.972, 12.041], [7.302, 1.797, 8.382], [9.942, 8.636, 9.987], [4.41, 7.724, 5.552], [0.564, 7.515, 6.384], [6.935, 8.547, 11.56], [9.622, 7.086, 5.756], [4.414, 2.258, 5.248], [3.116, 2.024, 11.042], [9.195, 3.305, 11.095], [1.221, 1.483, 8.869], [6.127, 2.892, 8.423], [3.434, 6.524, 6.034], [5.395, 4.774, 11.924], [3.928, 3.719, 7.371], [5.436, 10.142, 5.639], [4.317, 1.161, 7.588], [8.194, 6.815, 6.507], [3.628, 3.622, 5.782], [8.135, 2.38, 7.098], [1.194, 4.157, 14.31], [0.884, 2.815, 6.366], [3.536, 6.479, 7.644], [10.141, 1.606, 9.179], [1.424, 10.497, 6.445], [8.848, 4.271, 8.611], [2.868, 0.084, 5.708], [5.616, 8.594, 6.203], [0.738, 4.132, 10.036], [0.703, 9.109, 6.126], [8.413, 8.725, 12.154], [1.531, 5.677, 12.072], [5.17, 0.053, 10.034], [10.112, 3.799, 6.277], [4.028, 2.564, 9.834], [4.021, 6.134, 9.144], [1.507, 2.741, 7.882], [5.56, 5.544, 9.383], [5.961, 9.628, 12.28], [5.396, 0.494, 11.608], [4.241, 7.11, 10.5], [7.938, 3.843, 19.066], [6.58, 6.169, 20.107], [10.066, 0.614, 22.223], [8.318, 9.998, 21.936], [10.083, 0.816, 20.192], [6.566, 9.676, 23.748], [8.317, 7.274, 21.744], [8.314, 2.025, 21.736], [1.074, 7.375, 19.464], [2.535, 1.818, 14.487], [6.448, 4.37, 16.756], [4.815, 8.528, 23.325], [5.13, 3.938, 19.208], [3.763, 0.075, 16.161], [1.315, 8.53, 23.329], [1.314, 4.752, 21.938], [3.304, 7.638, 16.407], [4.815, 9.999, 21.933], [8.315, 3.276, 23.322], [3.154, 0.751, 20.087], [8.316, 4.749, 21.936], [3.135, 6.055, 20.098], [8.28, 7.591, 19.582], [3.067, 1.983, 23.692], [3.07, 7.234, 23.701], [1.242, 0.325, 17.977], [6.566, 5.863, 22.227], [4.83, 3.329, 14.492], [9.863, 9.855, 17.212], [6.994, 2.153, 15.224], [4.813, 4.751, 21.937], [6.562, 7.235, 23.696], [6.564, 1.984, 23.69], [1.522, 9.586, 15.344], [1.277, 5.572, 18.241], [4.812, 7.276, 21.741], [8.372, 0.794, 18.069], [4.813, 2.025, 21.736], [10.062, 1.982, 23.695], [1.315, 10.0, 21.936], [3.065, 0.614, 22.221], [1.312, 7.278, 21.746], [9.477, 4.498, 16.388], [8.546, 1.997, 19.606], [8.317, 8.528, 23.327], [1.341, 1.599, 19.495], [3.064, 9.676, 23.749], [1.312, 2.027, 21.739], [4.814, 3.276, 23.322], [10.067, 9.674, 23.752], [10.063, 7.232, 23.704], [9.806, 4.796, 18.317], [10.065, 5.866, 22.23], [2.724, 9.276, 17.446], [1.314, 3.278, 23.324], [6.567, 0.612, 22.221], [3.064, 5.866, 22.229], [6.596, 10.136, 18.396], [9.92, 6.032, 20.034], [2.784, 3.063, 19.163], [6.547, 1.019, 20.027], [6.281, 3.473, 13.141], [4.734, 7.638, 19.595], [3.234, 4.888, 18.41], [6.564, 4.424, 23.75], [8.049, 8.852, 17.794], [5.49, 1.568, 17.73], [4.907, 6.218, 18.157], [10.362, 2.972, 18.928], [10.065, 4.423, 23.752], [4.65, 2.04, 19.575], [3.063, 4.424, 23.752], [0.859, 8.308, 17.614], [9.825, 0.727, 15.82], [3.382, 3.809, 16.581], [2.963, 3.525, 14.861], [3.007, 10.466, 14.628], [0.368, 9.085, 12.613], [9.443, 2.712, 14.998], [2.613, 3.371, 11.794], [9.57, 0.497, 11.462], [7.897, 6.232, 15.514], [9.407, 8.522, 15.46], [2.817, 8.449, 19.364], [6.571, 8.739, 19.898], [8.148, 6.195, 18.01], [3.742, 8.886, 13.934], [9.977, 8.578, 19.71], [6.504, 5.046, 18.589], [0.318, 8.562, 14.405], [4.102, 7.318, 14.854], [5.732, 2.791, 16.23], [5.829, 6.958, 15.027], [6.288, 1.75, 12.109], [4.81, 9.224, 18.165]]}, "structure_after_r2SCAN": {"cell_angstrom": [10.5, 10.5, 29.0], "elements": "O Si O O O O Si O O O Si O O Si O O Si Si Si O O Si O O O Si Si O Si O O O Si O O Si Si O O Si O Si O Si O O O O Si Si O O Si O O Si O O Si O O O O O O O Si O O O Si O O O Hf O O O O O Hf O O Hf O O Hf O O O Hf O O O Hf O O O Hf O Hf O O O O O O O O O O O Hf O O Hf Hf Hf O O Hf O O Hf Hf Hf Hf Hf Hf Hf O O O Hf Hf Hf O O O O O O Hf O O O O Ti Ti O Pr O O Pr O O O O O O Ti Ti Ti Ti O O O", "tags": "01001000101100110111010010110011010010011000100000010010000101110110111111221222111211221221211221211122211212222211212222212122211111112111121211111111111111111111111", "positions_angstrom": [[7.891, 5.193, 6.386], [9.243, 1.757, 10.47], [6.822, 0.282, 8.116], [1.609, 0.13, 8.067], [1.832, 1.331, 10.346], [0.536, 1.276, 5.945], [8.693, 3.921, 7.051], [8.406, 7.182, 8.088], [0.4, 6.742, 14.096], [0.491, 7.145, 7.98], [9.69, 4.483, 9.976], [7.773, 1.673, 9.894], [2.058, 3.404, 5.437], [9.74, 7.282, 9.026], [9.606, 6.097, 10.165], [7.017, 8.812, 9.933], [4.563, 2.6, 8.325], [1.392, 5.639, 13.51], [1.978, 4.636, 10.84], [7.785, 4.404, 13.579], [5.439, 8.671, 7.82], [9.751, 9.36, 11.407], [3.94, 5.146, 5.298], [1.858, 6.798, 5.707], [2.986, 5.074, 9.696], [4.308, 0.776, 5.996], [5.531, 6.049, 10.92], [2.94, 5.696, 14.012], [6.03, 9.64, 8.97], [7.02, 7.79, 5.914], [6.63, 6.953, 11.684], [3.813, 0.925, 12.032], [7.302, 1.797, 8.382], [9.913, 8.665, 9.92], [4.41, 7.724, 5.552], [0.564, 7.515, 6.384], [6.953, 8.522, 11.529], [9.622, 7.086, 5.756], [4.414, 2.258, 5.248], [3.097, 2.023, 11.045], [9.255, 3.303, 11.078], [1.221, 1.483, 8.869], [6.127, 2.892, 8.423], [3.434, 6.524, 6.034], [5.353, 4.746, 11.828], [3.928, 3.719, 7.371], [5.436, 10.142, 5.639], [4.317, 1.161, 7.588], [8.194, 6.815, 6.507], [3.628, 3.622, 5.782], [8.135, 2.38, 7.098], [0.953, 4.153, 14.012], [0.884, 2.815, 6.366], [3.536, 6.479, 7.644], [10.134, 1.585, 9.137], [1.424, 10.497, 6.445], [8.848, 4.271, 8.611], [2.868, 0.084, 5.708], [5.616, 8.594, 6.203], [0.752, 4.127, 9.923], [0.703, 9.109, 6.126], [8.429, 8.734, 12.122], [1.434, 5.73, 11.878], [5.093, -0.024, 10.012], [10.112, 3.799, 6.277], [4.026, 2.518, 9.831], [4.058, 6.119, 9.119], [1.507, 2.741, 7.882], [5.604, 5.554, 9.312], [5.929, 9.553, 12.251], [5.341, 0.41, 11.58], [4.268, 7.083, 10.472], [7.643, 3.911, 18.678], [6.278, 6.248, 19.704], [9.759, 0.694, 21.823], [8.011, 10.078, 21.536], [9.779, 0.883, 19.791], [6.259, 9.756, 23.348], [8.01, 7.355, 21.344], [8.006, 2.105, 21.336], [0.79, 7.449, 19.059], [2.206, 1.812, 14.143], [6.169, 4.46, 16.352], [4.508, 8.609, 22.925], [4.846, 3.994, 18.798], [3.601, 0.116, 15.737], [1.007, 8.61, 22.929], [1.007, 4.832, 21.538], [3.037, 7.688, 16.076], [4.508, 10.079, 21.533], [8.008, 3.356, 22.922], [2.862, 0.818, 19.684], [8.009, 4.83, 21.536], [2.844, 6.13, 19.702], [7.983, 7.671, 19.188], [2.759, 2.063, 23.292], [2.763, 7.315, 23.301], [0.98, 0.399, 17.613], [6.258, 5.944, 21.827], [4.603, 3.284, 14.208], [9.568, 9.933, 16.91], [6.805, 2.278, 14.865], [4.506, 4.831, 21.537], [6.255, 7.316, 23.296], [6.257, 2.064, 23.29], [1.349, 9.653, 15.08], [0.988, 5.629, 17.877], [4.504, 7.356, 21.341], [8.057, 0.859, 17.689], [4.506, 2.105, 21.336], [9.754, 2.062, 23.295], [1.008, 10.08, 21.536], [2.758, 0.694, 21.821], [1.005, 7.358, 21.346], [9.267, 4.565, 16.054], [8.238, 2.064, 19.217], [8.009, 8.608, 22.927], [1.042, 1.679, 19.127], [2.757, 9.756, 23.349], [1.004, 2.107, 21.339], [4.507, 3.356, 22.922], [9.76, 9.755, 23.352], [9.755, 7.313, 23.304], [9.516, 4.854, 17.982], [9.758, 5.946, 21.83], [2.455, 9.37, 17.068], [1.006, 3.358, 22.924], [6.26, 0.693, 21.821], [2.757, 5.946, 21.829], [6.293, 10.189, 18.023], [9.615, 6.126, 19.647], [2.487, 3.158, 18.849], [6.245, 1.094, 19.644], [6.221, 3.39, 13.023], [4.436, 7.7, 19.204], [2.934, 4.947, 18.04], [6.257, 4.504, 23.35], [7.737, 8.905, 17.418], [5.211, 1.621, 17.358], [4.608, 6.274, 17.764], [10.06, 3.026, 18.54], [9.757, 4.503, 23.352], [4.351, 2.112, 19.208], [2.756, 4.504, 23.352], [0.591, 8.367, 17.218], [9.579, 0.724, 15.474], [3.104, 3.763, 16.258], [2.736, 3.48, 14.536], [2.806, 10.474, 14.236], [0.415, 9.088, 12.468], [9.345, 2.811, 14.666], [2.597, 3.399, 11.752], [9.553, 0.507, 11.428], [7.75, 6.295, 15.176], [9.16, 8.514, 15.17], [2.522, 8.524, 18.987], [6.271, 8.816, 19.527], [7.86, 6.257, 17.614], [3.486, 8.853, 13.563], [9.681, 8.664, 19.277], [6.206, 5.126, 18.197], [0.152, 8.552, 14.246], [3.897, 7.352, 14.559], [5.5, 2.849, 15.923], [5.631, 7.046, 14.711], [6.249, 1.671, 11.987], [4.51, 9.283, 17.788]]}, "notes_on_the_results": {"known_limit": "Where our DFT code holds a lanthanide's 4f shell in the core, it uses pslibrary's PAW files with an added f projector. That projector was set by agreement with VASP, so a repeat in VASP isn't wholly independent. "}, "run_times": ["melt and quench of 2 cells with the learned potential PET-MAD, 64 runs (167 atoms): 2,218 to 6,392 s each on 4 vCPUs (AMD EPYC, Intel Xeon).", "r²SCAN relaxation in our DFT code, 128 runs (167 atoms): 130 to 1,013 s each on 16 vCPUs (AMD EPYC, Intel Xeon).", "HSE06 single point in our DFT code, 4 runs (167 atoms): 500 to 757 s each on 16 vCPUs (AMD EPYC)."]}